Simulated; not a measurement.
{"formula": "V2GeC", "space_group": "P6_3/mmc", "property": "the optical frequencies, with the atoms that move in each", "method": {"name": "lattice dynamics at Γ, starting from the crystal as relaxed in rev-vdW-DF2", "program": "VASP 6.6.1", "run_in": "rev-vdW-DF2", "as_run": ["VASP calculated the vibrations at Γ from displacements in rev-vdW-DF2, for the relaxed crystal."], "in_general": "The harmonic frequencies at the zone centre of the primitive cell are calculated in the ground state's own method and magnetic order, for a metal or an insulator. They leave out the longitudinal shift, anharmonicity and the rest of the zone, so they can't show that a crystal is stable. Against 15 or more crystals' measurements, r²SCAN's and HSE06's highest frequency was typically 2 or 3% off, more if soft. Our DFT code gives the force constants, or VASP the forces on displaced atoms, from which our own scripts take them. The scripts impose the crystal's symmetry and the acoustic sum rule, and find the modes."}, "notes": ["VASP calculated the vibrations at Γ from displacements in rev-vdW-DF2, for the relaxed crystal."], "structure": {"cell": {"a": 2.996, "c": 12.103}, "sites": [["V", "4f", "1/3", "2/3", 0.5882], ["Ge", "2c", "1/3", "2/3", 0.25], ["C", "2a", 0, 0, 0]], "relaxed_in": "rev-vdW-DF2", "starting_structure": "a calculated one from the Materials Project"}, "values": {"lowest_optical_vibration_at_Γ_in_cm⁻¹": 116, "highest_vibration_at_Γ_without_the_longitudinal_shift_in_cm⁻¹": 680}, "notes_on_the_results": {"notes": ["Optical vibrations at Γ in cm⁻¹, each with the element that has the largest share of its kinetic energy: 116 (×2, 97% Ge), 119 (×2, 90% V), 156 (×2, 61% Ge), 160 (91% V), 193 (89% Ge), 258 (×2, 97% V), 261 (×2, 100% V), 282 (61% Ge), 318 (100% V), 352 (89% V), 633 (91% C), 634 (90% C), 677 (×2, 90% C), 680 (×2, 90% C).", "Each element's frequency in cm⁻¹, if one of its atoms moved in every primitive cell, all in step, with the other atoms held, as a root mean square over sites and directions: V 263, Ge 161 and C 632. That leaves out the forces between an atom and its own copies, the nearest 3.0 Å away, so an atom that moved alone could be far faster. The root mean square of all the frequencies at Γ, with the three acoustic ones as zero, is 376 cm⁻¹."]}, "run_times": {"this_calculation": ["VASP, rev-vdW-DF2 forces in one displaced cell for Γ phonons, 5 runs (8 atoms, 1,156 k-points): 3.1 to 9.0 min each on 16 vCPUs, summing to 34 min."]}}